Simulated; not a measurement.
{"formula": "La(CO3)F", "space_group": "P-62m", "property": "Seebeck coefficient against doping and temperature", "of": {"carriers": "electrons"}, "method": {"name": "Boltzmann equation at a constant relaxation time, on r²SCAN's bands with spin–orbit coupling", "program": "The DFT code and BoltzTraP2 26.3.1"}, "notes": ["BoltzTraP2 interpolated the bands from 55 k-points that symmetry leaves distinct, and misses further points near the edges by about 1 meV.", "Each mass is that of one parabolic band with as many electrons and the same conductivity or Seebeck coefficient.", "The values without an axis are for grains of all orientations side by side.", "While one sign of carrier conducts, the coefficient depends on how the relaxation time changes with energy, and not on its length. The second set of values has scattering in proportion to the density of states, which in doped crystals missed measurements by more, nearly always falling short, and sometimes had the wrong sign.", "Doping only moves the Fermi level in the static crystal's bands, which is crude at 10²¹ per cm³. Phonon drag and polarons are left out, and whether the crystal can be so doped or so heated isn't calculated.", "The remaining notes are on the crystal's structure and ground state.", "The gap in r²SCAN is typically 20 to 30% too narrow, by our tests."], "caution": "Some of these results are doubtful; see the notes after them.", "values": {"net_doping_per_cm3": [1e+18, 1e+19, 1e+20, 1e+21], "seebeck_coefficient_microvolt_per_K": {"300 K": [-765, -567, -370, -179], "600 K": [-863, -665, -467, -269], "900 K": [-910, -712, -514, -315]}, "seebeck_coefficient_with_scattering_by_density_of_states_microvolt_per_K": {"300 K": [-704, -506, -308, -116], "600 K": [-815, -616, -418, -220], "900 K": [-872, -673, -475, -276]}, "seebeck_coefficient_by_axis_microvolt_per_K": {"a": {"300 K": [-764, -566, -368, -176], "600 K": [-855, -657, -459, -261], "900 K": [-901, -703, -504, -306]}, "c": {"300 K": [-769, -571, -374, -187], "600 K": [-883, -684, -486, -290], "900 K": [-930, -732, -534, -336]}}, "conductivity_over_relaxation_time_1e18_per_ohm_m_s": {"300 K": [0.0013, 0.013, 0.13, 1.1], "600 K": [0.00038, 0.0038, 0.038, 0.35], "900 K": [0.00019, 0.0019, 0.019, 0.18]}, "conductivity_over_relaxation_time_by_axis_1e18_per_ohm_m_s": {"a": {"300 K": [0.0015, 0.015, 0.14, 1.2], "600 K": [0.00041, 0.0041, 0.04, 0.37], "900 K": [0.00019, 0.0019, 0.019, 0.19]}, "c": {"300 K": [0.001, 0.01, 0.1, 0.82], "600 K": [0.00033, 0.0033, 0.033, 0.31], "900 K": [0.00018, 0.0018, 0.018, 0.17]}}, "fermi_level_above_the_conduction_band_bottom_eV": {"300 K": [-0.18, -0.12, -0.06, 0.0], "600 K": [-0.45, -0.33, -0.21, -0.09], "900 K": [-0.73, -0.55, -0.38, -0.2]}, "conductivity_mass_in_electron_masses": {"300 K": [21, 21, 22, 26], "600 K": [74, 74, 75, 80], "900 K": [150, 150, 150, 160]}, "seebeck_mass_in_electron_masses": {"300 K": [8.2, 8.2, 8.2, 8.0], "600 K": [8.8, 8.8, 8.8, 8.6], "900 K": [8.4, 8.4, 8.4, 8.3]}, "highest_power_factor_over_relaxation_time_1e10_W_per_m_K2_s": {"300 K": 3.4, "600 K": 2.6, "900 K": 1.8}, "doping_at_that_power_factor_per_cm3": {"300 K": 9e+20, "600 K": 1e+21, "900 K": 1e+21}, "seebeck_coefficient_at_that_power_factor_microvolt_per_K": {"300 K": -191, "600 K": -269, "900 K": -315}, "gap_of_these_bands_eV": 4.77}, "structure": {"cell": {"a": 7.254, "c": 4.922}, "sites": [["La", "3f", 0.3271, 0, 0], ["C", "3g", 0.6015, 0, 0.5], ["O", "3g", 0.4231, 0, 0.5], ["O", "6i", 0.6853, 0, 0.2715], ["F", "1a", 0, 0, 0], ["F", "2c", "1/3", "2/3", 0]], "relaxed_in": "r²SCAN", "starting_structure": "a calculated one from the Materials Project"}, "ground_state": {"method": "r²SCAN", "program": "dft", "energy_above_hull_meV_per_atom": 0, "magnetic_order": "none"}, "notes_on_the_results": {"notes": ["The electrons are so heavy that they may hop rather than move in bands, which the calculation assumes.", "The bands have a gap of 4.77 eV, against a gap of 4.85 eV without spin–orbit coupling. r²SCAN puts empty f bands too low and filled ones too high, so these results would be unreliable if the narrow f bands of La lay near a band edge, which this calculation doesn't tell.", "Within 0.3 eV of their bottom, the conduction bands have minima at Γ (one valley), at A (one valley, 0.07 eV higher), at K (one valley, 0.12 eV higher), at M (one valley, 0.13 eV higher) and further off at other points. Valleys with a barrier of under 15 meV between them count as one.", "The highest power factor is sought among the dopings of 10¹⁷ to 10²¹ per cm³ that give the coefficient the carriers' own sign, and leave the Fermi level within 0.5 eV of the gap. At 600 and 900 K it is still rising at one of those limits."], "on_the_method": {"known_error": "In our only tests with gaps over 1 eV in r²SCAN, on three oxides and TiCoSb, whose gaps reach 2.2 eV, it fell short of all 14 measured coefficients, typically by a third."}}, "run_times": {"this_property": ["r²SCAN+SOC single point with band energies, 2 runs (18 atoms, 80 k-points): 21 s (bands at 25 k-points) and 43 s (bands at 62 k-points) on 16 vCPUs (AMD EPYC).", "BoltzTraP2, band interpolation and Boltzmann transport (18 atoms, 44 bands, 55 irreducible k-points): 11 s on 4 vCPUs (Intel Xeon).", "BoltzTraP2, band interpolation and search for valleys (18 atoms, 44 bands, 55 irreducible k-points): 3 s on 4 vCPUs (Intel Xeon).", "Together these used 18 vCPU-minutes."]}}